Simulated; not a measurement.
{"formula": "CaSn4Se5", "space_group": "Immm", "property": "barrier to an ion's migration", "of": {"ion": "Se", "charge": -2, "mechanism": "vacancy", "path": "the easiest"}, "method": {"name": "r²SCAN+rVV10 in a supercell, on paths from nudged elastic bands in the learned potential PET-MAD", "program": "The DFT code, with UPET 0.3.1 and ASE 3.30 for the paths", "known_error": "For doubly charged ions in crystals without moments we have compared only four barriers with measurements, which plain r²SCAN missed by 0.1 to 0.3 eV, three of them too low."}, "notes": ["Within one search, any second potential only recalculates the energies, with no atom moved, and its figures aren't given here.", "The values leave out spin–orbit coupling.", "The remaining notes are on the crystal's structure and ground state.", "The ground state's two gaps alone don't show whether spin–orbit coupling has inverted the bands."], "caution": "Some of these results are doubtful; see the notes after them.", "values": {"barrier_eV": null}, "structure": {"cell": {"a": 4.233, "b": 5.978, "c": 21.229}, "sites": [["Ca", "2a", 0, 0, 0], ["Sn", "4i", 0, 0, 0.2007], ["Sn", "4i", 0, 0, 0.4007], ["Se", "2d", 0.5, 0, 0.5], ["Se", "4j", 0.5, 0, 0.0977], ["Se", "4j", 0.5, 0, 0.2997]], "relaxed_in": "r²SCAN+rVV10", "starting_structure": "a calculated one from the Alexandria database"}, "ground_state": {"method": "r²SCAN+rVV10", "program": "dft", "energy_above_hull_meV_per_atom": 51, "magnetic_order": "none"}, "notes_on_the_results": {"notes": ["No barrier is given, since with the charge of Se as a simple ion, the vacancy's supercell has an empty level that is no higher than the top of the crystal's valence band, so the vacancy may not keep that charge in r²SCAN+rVV10.", "The search ran in the learned potential PET-MAD, in a supercell of 80 atoms that repeats every 10.4 Å, with the crystal's lattice held. The vacancy is made by removing Se²⁻, against a uniform background charge. The crystal's gap is too narrow to tell whether the vacancy keeps that charge, or passes some of it to the bands.", "In PET-MAD the perfect supercell is slightly unstable: relaxed from small random shifts, its atoms end up to 0.17 Å from their sites, and its energy falls by 1.2 meV per atom, or 0.09 eV in all. The hops are those of the distorted supercell, with one of each kind standing for the rest.", "As the potential relaxes it in this supercell, without DFT, the vacancy is lowest at Se3. It is 0.63 eV higher at Se2 and 0.63 eV higher at Se1. In r²SCAN+rVV10, Se3 is the lowest, and Se1 is 0.46 eV higher and Se2 is 0.57 eV higher. As DFT relaxed Se3, an atom moved 0.8 Å, so its energy may be another form's.", "Energies are counted from the vacancy's lowest form, and the potential's values, in the same supercell, are in brackets. Those come from structures that the potential relaxed and DFT didn't. The vacancy's hop calculated in r²SCAN+rVV10 is one from Se3 to Se3, of 4.23 Å, with its saddle at 0.83 eV (0.98).", "The potential's own energies, on structures that it relaxed and DFT didn't, give 0.98 eV in this supercell. Taken as they stand, DFT's give a path in the ab plane at 0.83 eV. That figure fails a check, so it may be far off, and doesn't count as a value.", "The potential's own figures are also in doubt, since the vacancy's forms shift against each other by 0.24 eV between supercells of 80 and 320 atoms.", "The remaining notes are on the crystal's structure and ground state.", "In r²SCAN+rVV10, a gap as narrow as this crystal's is often half the real one, or less."]}, "run_times": {"this_property": ["The learned potential PET-MAD, relaxations and nudged elastic bands for a vacancy's hops (79 atoms, at least 9 paths, minima and saddles relaxed again with 319 atoms): 10 min on 16 vCPUs (AMD EPYC).", "The learned potential PET-MAD, finite-difference Hessian to precondition DFT's steps, 4 runs (79 atoms): 69 to 79 s each on 4 vCPUs (AMD EPYC), summing to 5.0 min.", "r²SCAN+rVV10 single point, 19 runs (79 atoms, 3 k-points, charged cell): 66 s to 4.1 min each on 16 vCPUs, summing to 36 min.", "Together these used 13 vCPU-hours."]}}